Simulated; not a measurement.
{"series": "Ru adatoms at steps of Hf", "what_changes": "the step", "about": "These values are gathered from the members' own records, and the series may have further members that aren't given here. A pair of members is compared in the methods that have both. The methods disagree on it if two put it in opposite orders, each by more than any stated margin, and it's otherwise too close to tell if one is within that margin. Signs are counted likewise. A percentage is null where the mean size is within the margin. Agreement between methods doesn't show that they're right.", "quantities": [{"quantity": "barrier for hopping along the step's foot, in eV", "methods_and_checks": ["Plane-wave PAW in the DFT code. Sites and paths were searched on a learned potential that was corrected to each member's first method, and were converged in every semilocal one, while any hybrid's values are single points. The steps lie only four to six rows apart, and wider terraces weren't tried. That, the slab's thinness and its k-mesh can each move a small value by a large part of itself. A barrier for hopping is the highest saddle on the lowest route that was found from the adatom's lowest site to a copy of it, less that site's energy. Against 5 measured barriers along steps, r²SCAN+rVV10's median error is 35% (0.27 eV), and against 10 measured Ehrlich–Schwoebel barriers it is 0.15 eV (120% of their mean size), with 0.68 eV the worst. PBEsol's are 39% and 136%, and RPBE's 30% and 98%. Always guessing the median measured value would err by 18% and 0.05 eV (44%), so both miss our marks. It was noticed afterwards that one measured descent probably counts from a trap at the step's brink. Counted so, r²SCAN+rVV10's median error falls to 0.10 eV (85%), which still misses. Real steps have kinks, at which descent can be easier."], "members": [{"member": "a B step (with a triangular microfacet) of Hf(0001)", "note": "Its own record lists a doubt, and the adatom is only metastable on the surface.", "r²SCAN+rVV10": 0.153, "RPBE": 0.119}, {"member": "an A step (with a square microfacet) of Hf(0001)", "note": "Its own record lists a doubt.", "r²SCAN+rVV10": 0.969, "RPBE": 0.865}], "agreement": {"margin": 0.02, "all methods": {"on_each_member's_sign": {"agree": 2, "disagree": 0}, "on_each_pair's_order": {"agree": 1, "disagree": 0}}}}, {"quantity": "Ehrlich–Schwoebel barrier, by a hop, in eV"}, {"quantity": "Ehrlich–Schwoebel barrier, by exchange, in eV"}, {"quantity": "energy at the step's foot, from the terrace, in eV", "methods_and_checks": ["Plane-wave PAW in the DFT code. Sites and paths were searched on a learned potential that was corrected to each member's first method, and were converged in every semilocal one, while any hybrid's values are single points. The steps lie only four to six rows apart, and wider terraces weren't tried. That, the slab's thinness and its k-mesh can each move a small value by a large part of itself. It is negative where the step's foot binds the adatom more strongly than the terrace does. It wasn't checked against measurements."], "members": [{"member": "a B step (with a triangular microfacet) of Hf(0001)", "note": "Its own record lists a doubt, and the adatom is only metastable on the surface.", "r²SCAN+rVV10": -1.007, "RPBE": -0.747}, {"member": "an A step (with a square microfacet) of Hf(0001)", "note": "Its own record lists a doubt.", "r²SCAN+rVV10": -1.268, "RPBE": -0.932}], "agreement": {"margin": 0.02, "all methods": {"on_each_member's_sign": {"agree": 2, "disagree": 0}, "on_each_pair's_order": {"agree": 1, "disagree": 0}}}}, {"quantity": "adsorption energy at the step's foot, in eV", "methods_and_checks": ["Plane-wave PAW in the DFT code. Sites and paths were searched on a learned potential that was corrected to each member's first method, and were converged in every semilocal one, while any hybrid's values are single points. The steps lie only four to six rows apart, and wider terraces weren't tried. That, the slab's thinness and its k-mesh can each move a small value by a large part of itself. An adsorption energy is from the clean slab and the free atom, and is negative where the atom binds. Against 26 measured adsorption energies of metal atoms, nearly all on metals, r²SCAN+rVV10's median error is 26% (0.53 eV; always guessing the measured median gives 15%), and it binds too strongly in 21. That misses our mark of 10%."], "members": [{"member": "a B step (with a triangular microfacet) of Hf(0001)", "note": "Its own record lists a doubt, and the adatom is only metastable on the surface.", "r²SCAN+rVV10": -7.477, "RPBE": -6.894}, {"member": "an A step (with a square microfacet) of Hf(0001)", "note": "Its own record lists a doubt.", "r²SCAN+rVV10": -7.715, "RPBE": -7.072}], "agreement": {"margin": 0.02, "all methods": {"on_each_member's_sign": {"agree": 2, "disagree": 0}, "on_each_pair's_order": {"agree": 1, "disagree": 0}}}}]}